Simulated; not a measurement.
{"title": "Diffusion of Co through Ni₂Si, by Ni vacancies", "series": ["Co in silicides, on a metal's site", "Guests in Ni₂Si, on the Ni site"], "method": "Plane-wave PAW DFT in our DFT code, in a neutral periodic cell of the ideal crystal, of fixed size, at 0 K, with no zero-point energy or spin–orbit coupling. The learned potential PET-OMat-S 1.0 proposed starting structures, and gives none of the values. r²SCAN relaxed them with quicker settings: a 2×2×2 k-mesh, a smearing of 0.2 eV, coarser grids, larger cores for a host's late metals, and plane waves that fade out around 390 eV. r²SCAN's energies are single points at those structures, on a 7×7×6 mesh (interpolated from a coarser one) with that cutoff at 510 eV and a search for lower electronic and magnetic states, and are extrapolated from a smearing of 0.1 eV to none. PBEsol, RPBE and optB86b-vdW gave single points on the coarse mesh, with spin only where r²SCAN has moments and with those structures stretched to each one's own lattice, and take r²SCAN's correction for the mesh.", "search": "The potential found 48 forms and tried 113 paths between them. r²SCAN then made 39 relaxations, screened the saddles that could matter by single points, and made 18 climbing-image elastic bands, from bent starts. No saddle's vibrations were calculated. The search allows one vacancy, within 4.6 Å of the guest, and at most one host atom on a wrong site, so it leaves out clusters of vacancies. This is diffusion through the perfect lattice, while in a real film grain boundaries are often much faster.", "definitions": "The migration barrier is the highest saddle of the lowest path found on which the guest can travel without end, over the defect's lowest form. The pair has to travel as a whole, so the vacancy must also get round the guest, or leave it and come back. A binding energy is positive where the two attract. The activation energies are the highest saddle over the lone guest on its site, with and without the cost of making the vacancy, and hold at low temperature while few guests are paired. But where a vacancy costs less than the binding energy, most guests on these sites are paired in equilibrium, so the one with equilibrium vacancies counts from the pair, and equals the migration barrier. Clusters aren't allowed for. A guest that prefers another sort of site has to pay that difference too. A removed host atom goes to a reservoir at either of two limits. Each is where the host meets that pure element (face-centred cubic Ni; diamond-cubic Si) or, if that comes first, where the other element's vacancies cost nothing. Each method has its own limits, which are named as in r²SCAN. These are outer bounds, which ignore antisites, the host's other compounds and any that the guest would form. A relaxation volume is by how much the defect would swell the crystal at a fixed shape (which the bulk modulus also assumes), and directions are on the conventional cell's three axes.", "known_errors": "Against measurements, the main method's activation energies with equilibrium vacancies, taken at a pure element's chemical potential or midway between the two and not at these records' narrower limits, were 51% off on average (2.25 eV, and at worst 101% too high, for Mo in MoSi₂) for 10 cases in TiC, ZrC, NbC, NiAl, MoSi₂, TiSi₂, CoSi₂ and TiN, and 9 were too high. That misses our mark for the values. The other functionals erred alike. The cell's size and the search's limits explain a part. The rest, which wasn't tested, is probably that real samples are off stoichiometry, and diffuse by clusters of defects or along boundaries. So diffusion in a real film may be many decades faster. The barrier wasn't checked apart from the other terms. In tests, a final mesh 1.6 times as dense moved 9 barriers by 0.01 eV on average (0.4% of their size, and 0.03 eV at most), and 21 vacancies' formation energies by 0.03 eV on average (1.4% of their size, and 0.13 eV at most). Cells of twice the size moved 14 barriers by 0.09 eV on average (3.0% of their size, and 0.39 eV at most), and 12 vacancies' formation energies by 0.07 eV on average (2.3% of their size, and 0.29 eV at most). VASP in our DFT code's place moved 7 barriers by 0.01 eV on average (0.3% of their size, and 0.02 eV at most), and 4 vacancies' formation energies by 0.01 eV on average (0.3% of their size, and 0.02 eV at most). The search can miss a lower path or form. Of 53 routes that a test searched again, twice as hard and with other potentials, 4 ended with a saddle or a resting form over 0.1 eV lower, and 2 with one that much higher, by up to 23% of the barrier. Binding energies are less sure in proportion. The denser mesh moved 7 of them by 0.03 eV on average (9% of their size, and 0.06 eV at most), and the larger cells moved 10 by 0.04 eV (10%, and 0.14 eV at most).", "host": {"name": "Ni₂Si", "structure": "Co₂Si type", "space_group": "Pnma (62)", "r²SCAN lattice constants, Å": [4.93, 3.698, 7.01], "r²SCAN bulk modulus, GPa": 219, "supercell": "96 sites, at least 10.19 Å from their images", "formation energy, eV per atom": {"r²SCAN": -0.53, "PBEsol": -0.62, "RPBE": -0.51, "optB86b-vdW": -0.54}, "r²SCAN mean Bader charges, e": {"Ni": -0.28, "Si": 0.56}, "r²SCAN chemical potentials, in eV from the pure elements'": {"Ni-rich": {"Ni": 0.0, "Si": -1.58}, "Si-rich": {"Ni": -0.79, "Si": 0.0}}}, "values": {"migration barrier, eV": {"r²SCAN": 1.27, "PBEsol": 1.38, "RPBE": 1.17, "optB86b-vdW": 1.29}, "vacancy's formation energy, eV": {"against pure Ni": {"r²SCAN": 1.15, "PBEsol": 1.26, "RPBE": 1.13, "optB86b-vdW": 1.16}, "Ni-rich": {"r²SCAN": 1.15, "PBEsol": 1.26, "RPBE": 1.13, "optB86b-vdW": 1.16}, "Si-rich": {"r²SCAN": 0.36, "PBEsol": 0.32, "RPBE": 0.36, "optB86b-vdW": 0.36}}, "activation energy with equilibrium vacancies, eV": {"Ni-rich": {"r²SCAN": 2.42, "PBEsol": 2.63, "RPBE": 2.3, "optB86b-vdW": 2.44}, "Si-rich": {"r²SCAN": 1.63, "PBEsol": 1.69, "RPBE": 1.52, "optB86b-vdW": 1.64}}, "binding energy of the lowest pair, eV": {"r²SCAN": 0.01, "PBEsol": 0.01, "RPBE": 0.01, "optB86b-vdW": 0.01}, "activation energy at a fixed concentration of vacancies, eV": {"r²SCAN": 1.26, "PBEsol": 1.37, "RPBE": 1.16, "optB86b-vdW": 1.28}, "the path's highest hop that moves the guest": {"in which": "the guest moves 2.53 Å", "its top over the lowest pair, eV": {"r²SCAN": 1.27, "PBEsol": 1.38, "RPBE": 1.17, "optB86b-vdW": 1.29}}, "directions": "That barrier is for travel along [0 1 0] or any equivalent. A vacancy that goes further than 4.6 Å from the guest wasn't tried, and might open more directions at that barrier.", "migration barrier within the (1 0 0) plane or any equivalent (an upper bound), eV": {"r²SCAN": 1.52, "PBEsol": 1.73, "RPBE": 1.57, "optB86b-vdW": 1.69}, "migration barrier in all three dimensions (an upper bound), eV": {"r²SCAN": 1.79, "PBEsol": 2.02, "RPBE": 1.67, "optB86b-vdW": 1.84}, "agreement": "r²SCAN, PBEsol, RPBE and optB86b-vdW put the migration barrier from 1.17 to 1.38 eV, a spread of 17% of r²SCAN's value."}, "rates": {"about": "Each is log₁₀ of a rate in s⁻¹, as ν exp(−E/kT) with that functional's energy. ν is 3.8 THz, the frequency in a sine-shaped well of the limiting hop's r²SCAN height, length and mass. That leaves out the entropy and the number of equivalent hops, which can add two or more decades, and an error of 0.1 eV is 0.75 decades at 400 °C.", "one pair's passages over the highest saddle": {"100 °C": {"r²SCAN": -4.6, "PBEsol": -6.0, "RPBE": -3.3, "optB86b-vdW": -4.8}, "400 °C": {"r²SCAN": 3.0, "PBEsol": 2.3, "RPBE": 3.8, "optB86b-vdW": 3.0}, "800 °C": {"r²SCAN": 6.6, "PBEsol": 6.1, "RPBE": 7.1, "optB86b-vdW": 6.5}}}, "the lowest form, in r²SCAN": {"form": "The guest is on a site of Ni, 0.09 Å from its centre. Empty site: Ni (3.5 Å from the guest).", "guest's nearest atoms' distances, Å": {"Si": [2.27, 2.27, 2.28, 2.28, 2.56], "Ni": [2.53, 2.53, 2.61, 2.62, 2.68, 2.68, 2.68, 2.68]}, "guest's Bader charge, e": -0.41, "guest's Bader volume, Å³": 11.1, "guest's moment, μB": 0.0, "relaxation volume, Å³": -5.1, "atoms around the guest (x y z from it, Å)": "Si 0.54 1.83 -1.24; Si 0.53 -1.83 -1.24; Si 0.31 0.00 2.26; Si -2.25 0.00 0.36; Ni 1.36 -1.87 1.03; Ni 1.36 1.87 1.03; Si 2.53 0.00 0.41; Ni -0.70 0.00 -2.51; Ni 1.77 0.00 -1.93; Ni -1.73 -1.85 -0.88; Ni -1.73 1.85 -0.88; Ni -1.11 1.83 1.62; Ni -1.11 -1.82 1.62"}, "the highest saddle, in r²SCAN": {"on a hop in which": "the guest moves 2.53 Å", "guest's nearest atoms' distances, Å": {"Si": [2.19, 2.24, 2.24, 2.75], "Ni": [2.48, 2.66, 2.73, 2.81, 2.85]}, "guest's Bader charge, e": -0.18, "guest's Bader volume, Å³": 12.5, "guest's moment, μB": 1.11, "relaxation volume, Å³": -1.2, "guest's moment in the other methods, μB": {"PBEsol": 0.0, "RPBE": 0.14, "optB86b-vdW": 0.0}, "atoms around the guest (x y z from it, Å)": "Si 0.14 -1.09 -1.90; Si 0.73 0.88 1.92; Si -2.07 0.86 -0.08; Ni 1.82 -1.13 1.25; Ni -1.10 0.83 -2.28; Ni -0.63 2.60 0.53; Si 2.62 0.83 -0.06; Ni -1.62 0.82 2.15; Ni 2.33 -1.03 -1.27; Ni 0.66 -2.80 -0.45; Ni -2.47 -1.03 -1.30; Si 0.20 2.58 -1.62; Ni -0.04 -1.02 2.99; Ni 1.36 0.83 -2.84; Si -1.84 -2.83 -0.08; Ni -3.09 -1.03 1.14; Si 0.50 -2.90 1.82"}, "path": {"about": "Energies here are r²SCAN's with the quicker settings, over form A, which is the lowest with the final ones. These hops can be repeated without end, and each round advances the guest by 3.7 Å along [0 1 0] on average.", "forms": {"A": {"energy, eV": 0.0, "form": "The guest is on a site of Ni, 0.09 Å from its centre. Empty site: Ni (3.5 Å from the guest)."}, "B": {"energy, eV": 0.0, "form": "The guest is on a site of Ni, 0.07 Å from its centre. Empty site: Ni (4.0 Å from the guest)."}, "C": {"energy, eV": 0.06, "form": "The guest is on a site of Ni, 0.05 Å from its centre. Empty site: Ni (4.6 Å from the guest)."}, "D": {"energy, eV": 0.06, "form": "The guest is on a site of Ni, 0.06 Å from its centre. Empty site: Ni (2.5 Å from the guest)."}, "E": {"energy, eV": 0.11, "form": "The guest is on a site of Ni, 0.01 Å from its centre. Empty site: Ni (2.6 Å from the guest)."}, "F": {"energy, eV": 0.09, "form": "The guest is on a site of Ni, 0.02 Å from its centre. Empty site: Ni (3.7 Å from the guest)."}, "G": {"energy, eV": 0.08, "form": "The guest is on a site of Ni, 0.02 Å from its centre. Empty site: Ni (4.5 Å from the guest)."}, "H": {"energy, eV": 0.11, "form": "The guest is on a site of Ni, 0.01 Å from its centre. Empty site: Ni (4.5 Å from the guest)."}, "I": {"energy, eV": 0.04, "form": "The guest is on a site of Ni, 0.13 Å from its centre. Empty site: Ni (2.4 Å from the guest)."}}, "hops": [{"from": "B", "to": "C", "in which": "an atom of Ni moves 2.49 Å", "top, eV": 0.92}, {"from": "C", "to": "B", "in which": "an atom of Ni moves 2.49 Å", "top, eV": 0.92}, {"from": "B", "to": "D", "in which": "an atom of Ni moves 2.32 Å", "top, eV": 1.18}, {"from": "D", "to": "E", "in which": "the guest moves 2.53 Å", "top, eV": 1.21}, {"from": "E", "to": "F", "in which": "an atom of Ni moves 2.53 Å", "top, eV": 1.05}, {"from": "F", "to": "G", "in which": "an atom of Ni moves 2.35 Å", "top, eV": 1.2}, {"from": "G", "to": "H", "in which": "an atom of Ni moves 2.5 Å", "top, eV": 1.02}, {"from": "H", "to": "I", "in which": "an atom of Ni moves 2.5 Å", "top, eV": 1.02}, {"from": "I", "to": "H", "in which": "an atom of Ni moves 2.5 Å", "top, eV": 1.02}, {"from": "H", "to": "G", "in which": "an atom of Ni moves 2.5 Å", "top, eV": 1.02}, {"from": "G", "to": "F", "in which": "an atom of Ni moves 2.35 Å", "top, eV": 1.2}, {"from": "F", "to": "E", "in which": "an atom of Ni moves 2.53 Å", "top, eV": 1.05}, {"from": "E", "to": "D", "in which": "the guest moves 2.53 Å", "top, eV": 1.21}, {"from": "D", "to": "B", "in which": "an atom of Ni moves 2.32 Å", "top, eV": 1.18}]}, "run_times": ["r²SCAN relaxation of the perfect supercell, in our DFT code (96 atoms): 31 s on 16 vCPUs (AMD EPYC).", "r²SCAN single points at the full cutoff, on the fine mesh with a search for lower electronic states, and on the coarse mesh, in our DFT code, 13 runs (95 to 96 atoms): 29 to 45 s each on one H100.", "single points in PBEsol, RPBE, optB86b-vdW, in our DFT code, 4 runs (95 to 96 atoms): 11 to 123 s each on one H100.", "relaxations of a reference crystal or molecule in each functional, in our DFT code, 8 runs (1 to 12 atoms): 6 to 52 s each on 8 vCPUs (AMD EPYC).", "a search for forms and paths with the learned potential PET-OMat-S 1.0, which only proposes structures (95 atoms): 318 s on 8 vCPUs (Intel Xeon).", "a stretch of the search for the lowest path, which is many r²SCAN relaxations and elastic bands, in our DFT code (95 atoms): 702 s on one H100.", "a search for single sites' forms with the learned potential PET-OMat-S 1.0, which only proposes structures, 2 runs (95 to 96 atoms): 119 to 501 s each on 4 vCPUs (AMD EPYC).", "r²SCAN relaxations of one site, in our DFT code, 2 runs (95 to 96 atoms): 171 to 267 s each on 8 vCPUs (AMD EPYC, AMD EPYC 9755)."]}